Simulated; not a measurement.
{"material": "amorphous Ta₇₈Ti₂₂ oxide", "family": "optical oxide films and glasses", "design": {"base": "Ta", "second": "Ti", "second_percent": 22, "third": null, "third_percent": 0, "fourth": null, "fourth_percent": 0}, "nominal_atomic_percent": {"O": 70.5, "Ta": 23.01, "Ti": 6.49}, "method": "The learned potential PET-MAD-S 1.6 cooled 6 melts of about 100 atoms (starting temperature 4100 to 4400 K) at 90 to 97 K/ps, with its pressure corrected to DFT's, to 45% of their starting temperature, and then to 300 K in a few ps. r²SCAN+rVV10 then relaxed each glass's atoms and volume at 0 K. Springs kept the hot anions from pairing. So fast a quench leaves more disorder than a real glass has, and the composition may really crystallise or unmix. VASP then calculated the cells in r²SCAN+rVV10 at one k-point, without spin. A cell counts as relaxed if no force is over 0.15 eV/Å. A learned potential proposes how the ions follow a strain or a field, and directions in which it slides are pinned. That can leave one cell's modulus a fifth too high. The moduli are Voigt's averages, an upper bound. Neighbours are counted within 1.32 times the cation's usual distance to its three nearest anions, and their means are over the cations. The mean bond length averages each kind of bond's median. The formation energy is from the elements' crystals and molecules, whose runs had their own cutoff and k-meshes, with no correction. The electrons' responses are plain r²SCAN's. The spectrum is of independent electrons on a finer mesh, with the empty bands raised by HSE06's shift. Tauc's line is fitted where α is 30,000 to 200,000 per cm, and no gap is given where it ends well below the cells' lowest transitions. The index is at 633 nm, from ε∞ in a finite field, with that spectrum's dispersion.", "check_against_measurements": {"summary": "Against measurements on dense films and bulk glasses of oxides and oxynitrides, this method's mean error, and its root-mean-square error in a change, were: density 1% low and 5% (45 cases); Young's modulus 18% low and 21% (29 cases); index 1% high and 3% (34 cases); dielectric constant κ 3% low and 37% (76 cases); Tauc gap 13% low and 23% (31 cases, and 1 with no value). Over amorphous materials of all sorts, they were 1% high and 2% for 50 bond lengths, and 1% high and 13% for 53 coordination numbers. No formation energy or thermal conductivity was compared.", "properties": {"density": {"bar": "met", "least_change_taken_as_resolved": "12%"}, "Young's modulus": {"bar": "missed, with an error in a change of 21% (23% among films), against a bar of 11% and 64% for predicting no change", "least_change_taken_as_resolved": "26%"}, "refractive index": {"bar": "missed, with an error in a change of 4.1% among films, against a bar of 3.5% and 19% for predicting no change", "least_change_taken_as_resolved": "7%"}, "dielectric constant κ": {"bar": "missed, with an error in a change of 37% (45% among films), against a bar of 15% and 90% for predicting no change", "least_change_taken_as_resolved": "57%"}, "Tauc gap": {"bar": "missed, with an error in a change of 23%, against a bar of 9% and 39% for predicting no change", "least_change_taken_as_resolved": "26%"}, "mean bond length": {"bar": "missed, with an error in a change of 2.7% among films, against a bar of 2% and 22% for predicting no change", "least_change_taken_as_resolved": "4%"}, "mean coordination number": {"bar": "missed, with an error in a change of 13% (15% among films), against a bar of 10% and 69% for predicting no change", "least_change_taken_as_resolved": "17%"}}}, "density_g_per_cm3": {"mean": 6.853, "standard_error": 0.156, "cells": 6}, "youngs_modulus_gpa": {"mean": 100.07, "standard_error": 5.84, "cells": 6}, "refractive_index": {"mean": 2.146, "standard_error": 0.039, "cells": 4}, "static_dielectric_constant": {"mean": 19.587, "standard_error": 1.775, "cells": 4}, "tauc_gap_ev": {"mean": 4.325, "standard_error": 0.125, "cells": 4}, "mean_coordination": {"mean": 5.61, "standard_error": 0.084, "cells": 6}, "mean_bond_length_angstrom": {"mean": 1.952, "standard_error": 0.007, "cells": 6}, "formation_energy_ev_per_atom": {"mean": -3.076, "standard_error": 0.004, "cells": 6}, "reuss_lower_bound_on_youngs_modulus_gpa": 91.695, "neighbours": {"O": {"Ta": {"number": 1.865, "median_distance_angstrom": 1.965}, "Ti": {"number": 0.482, "median_distance_angstrom": 1.902}}, "Ta": {"O": {"number": 5.717, "median_distance_angstrom": 1.965}}, "Ti": {"O": {"number": 5.231, "median_distance_angstrom": 1.902}}}, "spectrum": {"note": "Near and below the gap it includes the defect states that so fast a quench leaves.", "photon_energy_ev": [3.3, 3.8, 4.3, 4.8, 5.3, 5.8, 6.3, 6.8, 7.3], "epsilon_2": [0.0, 0.001, 0.052, 0.54, 2.092, 4.109, 5.381, 5.708, 5.539]}, "notes_on_the_results": {"remarks": ["HSE06's highest filled and lowest empty levels at Γ, which may be a defect's, lie 4.36, 3.88, 4.46, 4.34 eV apart in the cells. It puts the six levels on each side of the gap 1.15 eV further apart, on average, than r²SCAN does.", "Tauc's line is fitted to the cells' mean r²SCAN spectrum of independent electrons, raised by that much, where α is 30,000 to 200,000 cm⁻¹. α first reaches 10,000 cm⁻¹ at 4.45 eV and 100,000 cm⁻¹ at 5.05 eV.", "The cells' own indices are 2.149, 2.241, 2.142, 2.048, and those cells' mean density is 6.785 g/cm³."]}, "run_times": ["melt and quench on the learned potential PET-MAD-S 1.6 (with VASP's single points, to correct its pressure), 6 runs (98 to 102 atoms): 6,403 to 8,460 s each on 4 vCPUs (AMD EPYC).", "r²SCAN+rVV10 relaxation in VASP, 6 runs (98 to 102 atoms): 501 to 2,742 s each on 16 vCPUs (AMD EPYC, Intel Xeon).", "r²SCAN response to a field in VASP, 4 runs (98 to 102 atoms): 2,370 to 4,110 s each on 16 vCPUs (AMD EPYC).", "r²SCAN+rVV10 force constants in VASP, 4 runs (98 to 102 atoms): 548 to 1,219 s each on 16 vCPUs (AMD EPYC, Intel Xeon).", "r²SCAN+rVV10 elastic constants in VASP, 6 runs (98 to 102 atoms): 1,001 to 1,801 s each on 16 vCPUs (AMD EPYC, Intel Xeon).", "HSE06 levels in VASP, 4 runs (98 to 102 atoms): 309 to 574 s each on 16 vCPUs (AMD EPYC).", "r²SCAN optical spectrum in VASP, 4 runs (98 to 102 atoms): 766 to 1,005 s each on 16 vCPUs (AMD EPYC)."]}